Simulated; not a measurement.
{"formula": "Cs2WO4", "space_group": "Pnma", "property": "electric field gradients and quadrupole couplings", "method": {"name": "r²SCAN", "program": "dft", "known_error": "In our tests on 74 crystals, 83 quadrupole couplings of various elements lay typically 10% from the measured ones, and within 25% four times in five, though small ones can be far off."}, "notes": ["The gradients are for atoms at rest. Vzz is the tensor's principal value of largest size. A coupling is the size of eQVzz/h, for the isotope's tabulated quadrupole moment Q (Stone, IAEA, INDC(NDS)-0833, 2021). A site's number counts its element's sites in the structure's order.", "Spin–orbit coupling is left out, which can move the gradients at and beside W. In our tests it moved some heavy elements' by next to nothing, and Bi's in Bi₂Se₃ by over half.", "We haven't compared a gradient at W with measurement, so the known error doesn't cover it.", "The remaining notes are on the crystal's structure and ground state.", "In a wide-gap oxide of Ti, V, Nb, Ta, Mo or W, the gap in r²SCAN is typically 0 to 15% below the measured edge of absorption, by our tests."], "caution": "Some of these results are doubtful; see the notes after them.", "structure": {"cell": {"a": 8.555, "b": 6.575, "c": 11.686}, "sites": [["Cs", "4c", 0.0084, 0.25, 0.208], ["Cs", "4c", 0.3298, 0.25, 0.9163], ["W", "4c", 0.2767, 0.25, 0.5784], ["O", "4c", 0.2056, 0.25, 0.4348], ["O", "4c", 0.4845, 0.25, 0.5792], ["O", "8d", 0.2056, 0.0281, 0.6489]], "relaxed_in": "r²SCAN", "starting_structure": "a calculated one from the Materials Project"}, "values": {"sites": {"Cs1": {"Vzz_1e21_V_per_m2": -7.05, "asymmetry": 0.65, "isotope": "133Cs", "quadrupole_coupling_size_MHz": 0.585, "highest_NQR_line_MHz": 0.12}, "Cs2": {"Vzz_1e21_V_per_m2": 2.88, "asymmetry": 0.79, "isotope": "133Cs", "quadrupole_coupling_size_MHz": 0.239, "highest_NQR_line_MHz": 0.048}, "W": {"Vzz_1e21_V_per_m2": 3.21, "asymmetry": 0.57}, "O1": {"Vzz_1e21_V_per_m2": 0.79, "asymmetry": 0.49, "Vzz_axis": "towards a neighbouring W", "isotope": "17O", "quadrupole_coupling_size_MHz": 0.491, "highest_NQR_line_MHz": 0.141}, "O2": {"Vzz_1e21_V_per_m2": -0.44, "asymmetry": 0.88, "Vzz_axis": "along b", "isotope": "17O", "quadrupole_coupling_size_MHz": 0.27, "highest_NQR_line_MHz": 0.073}, "O3": {"Vzz_1e21_V_per_m2": -0.68, "asymmetry": 0.91, "Vzz_axis": "at 89° to its shortest bond (to W)", "isotope": "17O", "quadrupole_coupling_size_MHz": 0.419, "highest_NQR_line_MHz": 0.112}}}, "ground_state": {"method": "r²SCAN", "program": "dft", "energy_above_hull_meV_per_atom": 0, "magnetic_order": "none"}, "notes_on_the_results": {"notes": ["By Löwdin's projections, O1's p orbital along the axis of Vzz holds 1.56 electrons, and the two across it 1.63 each on average; O2's p orbital along the axis of Vzz holds 1.64 electrons, and the two across it 1.60 each on average; O3's p orbital along the axis of Vzz holds 1.64 electrons, and the two across it 1.60 each on average. These counts move charge from anions to cations, so they compare only between sites with like neighbours, and to about 0.03 electron. In our tests an imbalance of under 0.2 electron followed the gradient poorly.", "Where the asymmetry is near 1, Vzz's sign and axis say little."]}, "run_times": {"this_property": ["r²SCAN single point with electric field gradients (28 atoms, 72 k-points): 11 s on 16 vCPUs (AMD EPYC).", "r²SCAN single point (28 atoms, 72 k-points): 19 s on 16 vCPUs (AMD EPYC).", "Together these used 8.0 vCPU-minutes."]}}